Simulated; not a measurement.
{"formula": "Mn2CoIn", "space_group": "Imm2", "property": "magnetic ground state among collinear orders", "method": {"name": "r²SCAN", "program": "dft", "known_error": "On metals of V to Ni other than oxides and halides in our tests, it told rightly whether a magnet has a net moment or is an antiferromagnet in 82 of 96, made strong magnets' net moments 14% too large on average, and gave moments to 13 of 22 that have no magnetic order. Its competing phases and elements may have used one too. Put on one zero, their energies agreed within 0.13 meV per atom in nine of ten, but about one magnetic run in fifty ended in another state."}, "notes": ["The moments are spins alone, and a site's is that within a sphere whose radius is about 0.4 of its atom's shortest bond.", "A label such as Mn1 counts that element's sites, in the structure's order.", "r²SCAN puts the magnetic metals Cr, Fe and Co too low in energy beside many of their compounds, so one that has been made can seem unstable, most of all where that element is among its competing phases.", "Plain r²SCAN's moments in the antiferromagnetic metals that we tested were about right where the measured ones are large, but 1 to 2 μB too high where those are about 2 μB or less. Plain r²SCAN also gives moments, small or large, to many metals that have no magnetic order.", "r²SCAN's large moments on Mn made several metals' volumes over 5% too large in our tests."], "caution": "Some of these results are doubtful; see the notes after them.", "structure": {"cell": {"a": 3.29, "b": 4.349, "c": 8.462}, "sites": [["Mn", "2a", 0, 0, 0], ["Mn", "2b", 0, 0.5, 0.2471], ["Co", "2a", 0, 0, 0.5163], ["In", "2b", 0, 0.5, 0.7646]], "relaxed_in": "r²SCAN", "starting_structure": "a calculated one from the Materials Project"}, "values": {"magnetic_order": "antiferromagnetic", "kind_of_order_is_decided_in_this_method": true, "net_moment_μB_per_formula_unit": 0.0, "site_moments_μB": {"Mn1": [3.81, -3.81], "Mn2": [3.64, -3.64], "Co": [1.78, -1.78], "In": [0.04, -0.04]}, "list_of_orders": [{"order": "the ground state's order (spins opposed in none of the Co–Mn2 pairs at 2.55 Å, all of the Mn1–Mn2 pairs at 2.70 Å and none of the Co–Mn1 pairs at 2.73 Å)", "energy_meV_per_magnetic_atom": -94}, {"order": "parallel spins", "energy_meV_per_magnetic_atom": 0}, {"order": "spins opposed in all of the Co–Mn2 pairs at 2.55 Å, all of the Mn1–Mn2 pairs at 2.70 Å and none of the Co–Mn1 pairs at 2.73 Å", "energy_meV_per_magnetic_atom": 13.7}]}, "measured": ["Measured on Mn2CoIn (F-43m): saturation moment per atom 0.475 μB (polycrystal, 5 K, SQUID)."], "ground_state": {"method": "r²SCAN", "program": "dft", "energy_above_hull_meV_per_atom": 129}, "notes_on_the_results": {"notes": ["By their coarse meshes of k-points, the list's energies can be several meV off.", "The crystal's relaxation began in space group F-43m with 4 atoms in the primitive cell, and didn't keep that symmetry.", "Spins are parallel out to 2.55 Å, and opposed in all of the Mn1–Mn2 pairs at 2.70 Å and in none of the Co–Mn1 pairs at 2.73 Å. The spins form (001) layers 2.0 to 2.2 Å apart, two up and two down. In the usual cubic axes of the undistorted crystal, they are (100) layers.", "This is the lowest state found from 26 collinear starts. The list's distances and energies, per Mn or Co atom, are from rougher runs with fewer k-points, on one structure close to the final one. With the two compared states relaxed and with the full k-points, this state lies 73 meV per Mn or Co atom below parallel spins. The list leaves out further states, from +65 up.", "Parallel spins gain 60 meV per Mn or Co atom by a distortion that changes the crystal's symmetry, to which an opposed order led, and the comparison allows for that."]}}